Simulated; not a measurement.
{"formula": "Pd4Cu4Au", "space_group": "I4/mmm", "property": "Bader charges", "method": {"name": "r²SCAN, with Bader's analysis of the density", "program": "our DFT code", "known_error": "In our tests on over 100 crystals, our DFT code's and VASP's mean charges of an element differed by 0.01 e in the median, and by about 0.3 e at most, in perchlorates, where our DFT code's match a calculation with all the electrons."}, "notes": ["A Bader charge is not an oxidation state: in a salt it's usually smaller, and in an alloy it also counts how the atoms share the space.", "Our own script averages the atoms' charges, and gives any maximum of the density on a bond between two like atoms of a non-metal or metalloid to those atoms.", "Electrons between the atoms, as in an electride, count as an atom's unless the density has a maximum there.", "The values leave out spin–orbit coupling."], "structure": {"cell": {"a": 8.013, "c": 3.867}, "sites": [["Pd", "8h", 0.3289, 0.3289, 0], ["Cu", "8i", 0.3429, 0, 0], ["Au", "2a", 0, 0, 0]], "relaxed_in": "r²SCAN", "starting_structure": "a calculated one from the Alexandria database"}, "values": {"mean_charges_e": {"Pd": -0.15, "Cu": 0.22, "Au": -0.26}, "mean_basin_volumes_Å3": {"Pd": 15.2, "Cu": 11.5, "Au": 17.2}}, "ground_state": {"method": "r²SCAN", "program": "our DFT code", "energy_above_hull_meV_per_atom": 51, "magnetic_order": "none"}, "run_times": {"this_property": ["Our DFT code, r²SCAN single point with Bader charges (9 atoms, 648 k-points): 20 s on 4 vCPUs (AMD EPYC)."]}}